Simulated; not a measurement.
{"series": "Grain boundaries in Ru (hcp): twist on (0001)", "what_changes": "the twist angle", "about": "These values are gathered from the members' own records, and the series may have further members that aren't given here. A pair of members is compared in the methods that have both. The methods disagree on it if two put it in opposite orders, each by more than any stated margin, and it's otherwise too close to tell if one is within that margin. Signs are counted likewise. A percentage is null where the mean size is within the margin. Agreement between methods doesn't show that they're right.", "quantities": [{"quantity": "the boundary's energy, in J/m²", "methods_and_checks": ["DFT at 0 K in the DFT code, on the lowest form that a search with potentials found, but for any that was set aside. r²SCAN relaxed it, and PBEsol and RPBE are single points, scaled to their own bulk volumes. The parted faces keep the boundary's repeat, with no larger reconstruction, and may keep part of the boundary. This sort missed its lab check, of clean boundaries in metals. The median of three of our higher-energy boundaries stood for a polycrystal. The energies were measured hot, and ours are at 0 K. Works of separation are unchecked."], "members": [{"member": "21.8°, Σ7 (0001) twist boundary", "r²SCAN": 1.16, "PBEsol": 1.212, "RPBE": 1.051}, {"member": "27.8°, Σ13 (0001) twist boundary", "r²SCAN": 1.15, "PBEsol": 1.206, "RPBE": 1.042}], "agreement": {"margin": 0.02, "all methods": {"on_each_member's_sign": {"agree": 2, "disagree": 0}, "on_each_pair's_order": {"agree": 0, "disagree": 0, "too_close_to_tell": 1}}, "PBEsol against r²SCAN": {"on_each_member's_sign": {"agree": 2, "disagree": 0}, "on_each_pair's_order": {"agree": 0, "disagree": 0, "too_close_to_tell": 1}, "mean_difference": 0.054, "mean_absolute_difference_as_percent_of_the_mean_size": 4.7, "mean_absolute_difference_in_changes_between_members_as_percent_of_their_mean_size": null}, "RPBE against r²SCAN": {"on_each_member's_sign": {"agree": 2, "disagree": 0}, "on_each_pair's_order": {"agree": 0, "disagree": 0, "too_close_to_tell": 1}, "mean_difference": -0.108, "mean_absolute_difference_as_percent_of_the_mean_size": 9.4, "mean_absolute_difference_in_changes_between_members_as_percent_of_their_mean_size": null}}}, {"quantity": "the work of separation, in J/m²", "methods_and_checks": ["DFT at 0 K in the DFT code, on the lowest form that a search with potentials found, but for any that was set aside. r²SCAN relaxed it, and PBEsol and RPBE are single points, scaled to their own bulk volumes. The parted faces keep the boundary's repeat, with no larger reconstruction, and may keep part of the boundary. This sort missed its lab check, of clean boundaries in metals. The median of three of our higher-energy boundaries stood for a polycrystal. The energies were measured hot, and ours are at 0 K. Works of separation are unchecked."], "members": [{"member": "21.8°, Σ7 (0001) twist boundary", "r²SCAN": 4.52, "PBEsol": 4.85, "RPBE": 3.76}, {"member": "27.8°, Σ13 (0001) twist boundary", "r²SCAN": 4.53, "PBEsol": 4.86, "RPBE": 3.78}], "agreement": {"margin": 0.04, "all methods": {"on_each_member's_sign": {"agree": 2, "disagree": 0}, "on_each_pair's_order": {"agree": 0, "disagree": 0, "too_close_to_tell": 1}}, "PBEsol against r²SCAN": {"on_each_member's_sign": {"agree": 2, "disagree": 0}, "on_each_pair's_order": {"agree": 0, "disagree": 0, "too_close_to_tell": 1}, "mean_difference": 0.33, "mean_absolute_difference_as_percent_of_the_mean_size": 7.3, "mean_absolute_difference_in_changes_between_members_as_percent_of_their_mean_size": null}, "RPBE against r²SCAN": {"on_each_member's_sign": {"agree": 2, "disagree": 0}, "on_each_pair's_order": {"agree": 0, "disagree": 0, "too_close_to_tell": 1}, "mean_difference": -0.755, "mean_absolute_difference_as_percent_of_the_mean_size": 16.7, "mean_absolute_difference_in_changes_between_members_as_percent_of_their_mean_size": null}}}, {"quantity": "the excess volume, in Å³/Å²", "methods_and_checks": ["DFT at 0 K in the DFT code, on the lowest form that a search with potentials found, but for any that was set aside. r²SCAN relaxed it, and PBEsol and RPBE are single points, scaled to their own bulk volumes. The parted faces keep the boundary's repeat, with no larger reconstruction, and may keep part of the boundary. This sort missed its lab check, of clean boundaries in metals. The median of three of our higher-energy boundaries stood for a polycrystal. The energies were measured hot, and ours are at 0 K. Works of separation are unchecked."], "members": [{"member": "21.8°, Σ7 (0001) twist boundary", "r²SCAN": 0.14}, {"member": "27.8°, Σ13 (0001) twist boundary", "r²SCAN": 0.13}]}]}